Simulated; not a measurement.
{"formula": "ZnInGaO4", "space_group": "R3m", "property": "point defect", "of": {"defect": "interstitial Li"}, "method": {"name": "r²SCAN supercell at one k-point, searched from several starting structures in PBEsol, corrected for its size, and set against HSE06's band edges, with the energies of the states that are stable or nearly so from a larger supercell of 175 atoms", "program": "VASP 6.6.1, with our DFT code for the band edges and the permittivity, and pydefect 0.10.1 for the correction", "known_error": "This sort of defect wasn't checked systematically, but donors' levels deeper than 0.1 eV were 0.4 eV from measured ones on average, and anion vacancies' 0.6 eV; formation energies were 0.5 eV off for Schottky and Frenkel pairs, nearly all in halides, and a like calculation of neutral oxygen vacancies was 0.8 eV off; those tests had no larger supercell."}, "notes": ["Charges from +1 to −1 were calculated, in a supercell of 63 atoms whose images lie 9.9 Å apart. There, at one mean-value k-point, away from Γ, VASP relaxed 20 defect structures with PBEsol, and then, with r²SCAN, the best at each charge that the defect held. A relaxation stops, often at its first step in the second functional, once it is predicted to gain under 4 meV more in the first or 8 meV in the second, and that gain is counted. One that runs out of steps may have up to 50 meV left. The size correction (after Kumagai and Oba) uses a static permittivity of 9.4 to 13.0 by axis.", "Only its likeliest places were calculated, so a lower one may have been missed. Only the nearest neighbours are listed, so longer bonds may be left out. HSE06 often makes so wide a gap too narrow, by a few tenths of an eV or, in the widest, by over 2 eV, so levels may lie further from one edge or both than is given, and one just inside the true gap may be missed. The edges' error also passes into the formation energies of charged states, and of those with a shallow or localised carrier.", "The remaining notes are on the crystal's structure and ground state.", "The gap of an oxide of Zn, Cd, In or tetravalent Sn in r²SCAN is often half the real one."], "structure": {"cell": {"a": 3.311, "c": 25.764}, "sites": [["Zn", "3a", 0, 0, 0], ["In", "3a", 0, 0, 0.2157], ["Ga", "3a", 0, 0, 0.4316], ["O", "3a", 0, 0, 0.0977], ["O", "3a", 0, 0, 0.3553], ["O", "3a", 0, 0, 0.5074], ["O", "3a", 0, 0, 0.9235]], "relaxed_in": "r²SCAN", "starting_structure": "a calculated one from the Materials Project"}, "values": {"host_band_gap_eV": 3.01, "stable_charges": [1, 0], "transition_levels": [{"charges": "+1/0", "above_valence_band_eV": 2.98, "below_conduction_band_eV": 0.03, "kind": "shallow donor"}], "formation_energy_with_fermi_level_at_valence_band_top_eV": {"+1": -1.7, "0": 1.28}, "formation_energy_with_fermi_level_in_mid_gap_eV": -0.19, "growth_for_these_energies": {"favours_the_defect": "most", "chemical_potentials_from_elements_at_0_K_eV": {"Li": -1.93}, "in_equilibrium_with": ["the phases into which the crystal would decompose, in its place", "solid In₂O₃ from the Materials Project", "solid ZnO from the Materials Project", "solid ZnGa₂O₄ from the Materials Project", "solid InO from Alexandria", "solid LiGaO₂ from the Materials Project"]}}, "ground_state": {"method": "r²SCAN", "program": "our DFT code", "energy_above_hull_meV_per_atom": 22, "magnetic_order": "none"}, "notes_on_the_results": {"notes": ["Aligned by the mean electrostatic potential, HSE06's valence-band top lies 0.96 eV below r²SCAN's, and its conduction-band bottom 0.29 eV above r²SCAN's, whose gap is 1.76 eV with the supercell's settings. Unless it is said below, a deep level stays put while those edges move, so its depth changes by that edge's shift.", "With r²SCAN, VASP also relaxed the states that are stable or nearly so in a larger supercell, of 175 atoms whose images lie 12.8 Å apart, and corrected them likewise. That changed their energies by −0.07 eV at +1. The results include those changes, while the structures and any other state's energy are the first cell's. Counting from the valence-band top, the first cell alone gave (+1/0) shallow, about 0.029 eV from the conduction-band bottom by a hydrogen-like model.", "The level (+1/0) is shallow: no deeper state of its electron was found by a search that began in PBEsol, and a hydrogen-like model with a calculated band mass of 0.23 free-electron masses binds it by roughly 0.029 eV.", "At a charge of +1, it has 3 O at 1.99 Å and 3 Zn at 2.38 Å.", "These energies put the crystal 22 meV per atom above its competing phases of other formulas, which is within the functional's error, so it is taken as level with them, which narrows the chemical potentials' range or fixes them. From its element at 0 K, whatever else that would form, it costs 1.93 eV less.", "O₂ is taken as no richer than at 1000 K and 1 bar, and all else is at 0 K. With the Fermi level less than 1.70 eV above the valence-band top its energy is below zero, so it would form until it had pushed the Fermi level back.", "The functionals r²SCAN, HSE06 and DD-RSH-CAM agree that this defect can turn positive (a donor level), and that it is stable at a charge of +1 and 0. A level counts here however deep it is, and needn't dope the crystal. The one level that can be compared is (+1/0): r²SCAN, HSE06 and DD-RSH-CAM make it shallow by the same hydrogen-like model, and differ by under 1% of the gap. These results aren't independent: each hybrid starts from r²SCAN's structures and spins and tries no other charge, and r²SCAN takes HSE06's band edges.", "Across a series of dopants between the atoms in this crystal, r²SCAN, HSE06 and DD-RSH-CAM agree on the trend of the levels that all three give as values. Among 9 dopants, 10 pairs of those levels have the same charges and lie at least 5% of the gap apart in some functional, and all three put 10 of these pairs in the same order. That leaves out any level that one of them doesn't settle, on which they may agree less. On whether a dopant can turn positive, negative, both or neither anywhere in the gap, they agree for 8 of the 9 whose stable charges all three give."]}, "run_times": {"this_property": ["Our DFT code, r²SCAN single point (7 atoms, 121 k-points): 4 s on 4 vCPUs (AMD EPYC).", "Our DFT code, HSE06 single point with band energies (7 atoms, 121 k-points, bands at 3 k-points): 31 s on 16 vCPUs (AMD EPYC).", "Our DFT code, r²SCAN single point with band energies (7 atoms, 432 k-points, bands at 4 k-points): 5 s on 4 vCPUs (AMD EPYC).", "Our DFT code, r²SCAN DFPT Γ-point phonons, permittivity and Born charges with their ground state (7 atoms, 256 k-points, further k-points of its own for the field's response): 15 s on 16 vCPUs (AMD EPYC).", "pydefect, finite-size charge corrections, 21 runs: 2 to 3 s each on 4 vCPUs (AMD EPYC), summing to 59 s.", "Its runs, timed or not, include those on the perfect crystal, and any on an element, but not those behind its hull of competing phases."]}}